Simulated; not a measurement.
{"series": "Zn on In in InAlP₂", "what_changes": "the dopant's concentration, and with it the shape of its ordered array", "about": "These values are gathered from the members' own records, and the series may have further members that aren't given here. A pair of members is compared in the methods that have both. The methods disagree on it if two put it in opposite orders, each by more than any stated margin, and it's otherwise too close to tell if one is within that margin. Signs are counted likewise. A percentage is null where the mean size is within the margin. Agreement between methods doesn't show that they're right.", "quantities": [{"quantity": "free electrons for each dopant, with holes negative", "methods_and_checks": ["Plane-wave PAW calculations in VASP 6.6.1 (our patched build) of ordered supercells with the undoped lattice, on r²SCAN's structures (with rVV10 in a layered host), with no spin–orbit coupling. Our own script unfolds their bands onto the host's."], "members": [{"member": "3.12% of the In sites (3.4×10²⁰ cm⁻³)", "note": "In TASK the conduction edge is another state than in the other methods.", "r²SCAN": -1.0, "TASK": -1.0, "LAK": -1.0}, {"member": "6.25% of the In sites (6.8×10²⁰ cm⁻³)", "note": "In TASK the conduction edge is another state than in the other methods.", "HSE06": -1.0, "r²SCAN": -1.0, "TASK": -1.0, "LAK": -1.0}, {"member": "12.5% of the In sites (1.4×10²¹ cm⁻³)", "note": "In TASK the conduction edge is another state than in the other methods.", "HSE06": -1.0, "r²SCAN": -1.0, "TASK": -1.0, "LAK": -1.0}], "agreement": {"margin": 0.15, "all methods": {"on_each_member's_sign": {"agree": 3, "disagree": 0}, "on_each_pair's_order": {"agree": 0, "disagree": 0, "too_close_to_tell": 3}}, "TASK against r²SCAN": {"on_each_member's_sign": {"agree": 3, "disagree": 0}, "on_each_pair's_order": {"agree": 0, "disagree": 0, "too_close_to_tell": 3}, "mean_difference": 0.0, "mean_absolute_difference_as_percent_of_the_mean_size": 0.0, "mean_absolute_difference_in_changes_between_members_as_percent_of_their_mean_size": null}, "LAK against r²SCAN": {"on_each_member's_sign": {"agree": 3, "disagree": 0}, "on_each_pair's_order": {"agree": 0, "disagree": 0, "too_close_to_tell": 3}, "mean_difference": 0.0, "mean_absolute_difference_as_percent_of_the_mean_size": 0.0, "mean_absolute_difference_in_changes_between_members_as_percent_of_their_mean_size": null}, "HSE06 against r²SCAN": {"on_each_member's_sign": {"agree": 2, "disagree": 0}, "on_each_pair's_order": {"agree": 0, "disagree": 0, "too_close_to_tell": 1}, "mean_difference": 0.0, "mean_absolute_difference_as_percent_of_the_mean_size": 0.0, "mean_absolute_difference_in_changes_between_members_as_percent_of_their_mean_size": null}}}, {"quantity": "the change in the gap between the host's band edges, at the undoped lattice, in eV", "methods_and_checks": ["Plane-wave PAW calculations in VASP 6.6.1 (our patched build) of ordered supercells with the undoped lattice, on r²SCAN's structures (with rVV10 in a layered host), with no spin–orbit coupling. Our own script unfolds their bands onto the host's. None of these functionals has the carriers' dynamical screening, which narrows a real doped crystal's gap, and only the hybrid has part of their exchange. The gap's narrowing by carriers missed our check: for Si in β-Ga₂O₃ and Zn in GaAs, HSE06 gave only about 12% of that inferred from measurements, and the meta-GGAs about 5%. For 11 isovalent dopants in tetrahedral hosts and In₂O₃, HSE06's change of gap, with the lattice free, always had the measured sign, and a median error of 0.02 eV, or 18% (15 to 34% in the meta-GGAs). It missed our check on the differences between one host's dopants. The array's shape matters. For 147 dopants in two shapes of cell, scaled to one concentration, r²SCAN's change of gap differed by a median of 0.012 eV (28% of it), and for one in ten by over 0.04 eV, or more than its own size. The edges are the host's own, at Γ and at M, and each is the mean of any states that the dopant splits, at one k-point of the cell. Its own states, a split-off one or another valley may lie further into the gap."], "members": [{"member": "3.12% of the In sites (3.4×10²⁰ cm⁻³)", "note": "In TASK the conduction edge is another state than in the other methods.", "r²SCAN": -0.013, "TASK": -0.015, "LAK": -0.019}, {"member": "6.25% of the In sites (6.8×10²⁰ cm⁻³)", "note": "In TASK the conduction edge is another state than in the other methods.", "HSE06": -0.039, "r²SCAN": -0.007, "TASK": -0.009, "LAK": -0.013}, {"member": "12.5% of the In sites (1.4×10²¹ cm⁻³)", "note": "In TASK the conduction edge is another state than in the other methods.", "HSE06": -0.033, "r²SCAN": 0.001, "TASK": 0.015, "LAK": -0.007}], "agreement": {"margin": 0.01, "all methods": {"on_each_member's_sign": {"agree": 1, "disagree": 1, "too_close_to_tell": 1}, "on_each_pair's_order": {"agree": 1, "disagree": 0, "too_close_to_tell": 2}}, "TASK against r²SCAN": {"on_each_member's_sign": {"agree": 1, "disagree": 0, "too_close_to_tell": 2}, "on_each_pair's_order": {"agree": 1, "disagree": 0, "too_close_to_tell": 2}, "mean_difference": 0.00333, "mean_absolute_difference_as_percent_of_the_mean_size": null, "mean_absolute_difference_in_changes_between_members_as_percent_of_their_mean_size": null}, "LAK against r²SCAN": {"on_each_member's_sign": {"agree": 1, "disagree": 0, "too_close_to_tell": 2}, "on_each_pair's_order": {"agree": 1, "disagree": 0, "too_close_to_tell": 2}, "mean_difference": -0.00667, "mean_absolute_difference_as_percent_of_the_mean_size": null, "mean_absolute_difference_in_changes_between_members_as_percent_of_their_mean_size": null}, "HSE06 against r²SCAN": {"on_each_member's_sign": {"agree": 0, "disagree": 0, "too_close_to_tell": 2}, "on_each_pair's_order": {"agree": 0, "disagree": 0, "too_close_to_tell": 1}, "mean_difference": -0.033, "mean_absolute_difference_as_percent_of_the_mean_size": null, "mean_absolute_difference_in_changes_between_members_as_percent_of_their_mean_size": null}}}, {"quantity": "the change in the gap once the lattice is free, in eV", "methods_and_checks": ["Plane-wave PAW calculations in VASP 6.6.1 (our patched build) of ordered supercells with the undoped lattice, on r²SCAN's structures (with rVV10 in a layered host), with no spin–orbit coupling. Our own script unfolds their bands onto the host's. None of these functionals has the carriers' dynamical screening, which narrows a real doped crystal's gap, and only the hybrid has part of their exchange. The gap's narrowing by carriers missed our check: for Si in β-Ga₂O₃ and Zn in GaAs, HSE06 gave only about 12% of that inferred from measurements, and the meta-GGAs about 5%. For 11 isovalent dopants in tetrahedral hosts and In₂O₃, HSE06's change of gap, with the lattice free, always had the measured sign, and a median error of 0.02 eV, or 18% (15 to 34% in the meta-GGAs). It missed our check on the differences between one host's dopants. The array's shape matters. For 147 dopants in two shapes of cell, scaled to one concentration, r²SCAN's change of gap differed by a median of 0.012 eV (28% of it), and for one in ten by over 0.04 eV, or more than its own size. The edges are the host's own, at Γ and at M, and each is the mean of any states that the dopant splits, at one k-point of the cell. Its own states, a split-off one or another valley may lie further into the gap. To that is added the undoped host's change of gap, in r²SCAN, under the strain that would free the doped cell."], "members": [{"member": "3.12% of the In sites (3.4×10²⁰ cm⁻³)", "note": "In TASK the conduction edge is another state than in the other methods.", "r²SCAN": -0.028, "LAK": -0.034}, {"member": "6.25% of the In sites (6.8×10²⁰ cm⁻³)", "note": "In TASK the conduction edge is another state than in the other methods.", "HSE06": -0.066, "r²SCAN": -0.034, "LAK": -0.04}, {"member": "12.5% of the In sites (1.4×10²¹ cm⁻³)", "note": "In TASK the conduction edge is another state than in the other methods.", "HSE06": -0.078, "r²SCAN": -0.044, "LAK": -0.052}], "agreement": {"margin": 0.01, "all methods": {"on_each_member's_sign": {"agree": 3, "disagree": 0}, "on_each_pair's_order": {"agree": 1, "disagree": 0, "too_close_to_tell": 2}}, "LAK against r²SCAN": {"on_each_member's_sign": {"agree": 3, "disagree": 0}, "on_each_pair's_order": {"agree": 1, "disagree": 0, "too_close_to_tell": 2}, "mean_difference": -0.00667, "mean_absolute_difference_as_percent_of_the_mean_size": 18.9, "mean_absolute_difference_in_changes_between_members_as_percent_of_their_mean_size": 12.5}, "HSE06 against r²SCAN": {"on_each_member's_sign": {"agree": 2, "disagree": 0}, "on_each_pair's_order": {"agree": 0, "disagree": 0, "too_close_to_tell": 1}, "mean_difference": -0.033, "mean_absolute_difference_as_percent_of_the_mean_size": 84.6, "mean_absolute_difference_in_changes_between_members_as_percent_of_their_mean_size": null}}}, {"quantity": "the Fermi level's depth into the valence band, in eV", "methods_and_checks": ["Plane-wave PAW calculations in VASP 6.6.1 (our patched build) of ordered supercells with the undoped lattice, on r²SCAN's structures (with rVV10 in a layered host), with no spin–orbit coupling. Our own script unfolds their bands onto the host's. The rise of the absorption edge, or of the Fermi level over the valence edge, missed our check: for 10 donors in oxides and GaN, HSE06's was always above the measured one, by a median of 0.24 eV, or 82%, and the meta-GGAs' by 0.23 to 0.29 eV. It had the right order in 39 of the 41 pairs of one lab's samples that differ by over 0.05 eV. Between two shapes of cell, for 120 donors and acceptors in r²SCAN, the dopant's effect on the Fermi level differed by a median of 0.006 eV (2% of its depth), and for one in ten by over 0.04 eV (9%). Its effect on the mass differed by under 4% of the mass for nine in ten."], "members": [{"member": "3.12% of the In sites (3.4×10²⁰ cm⁻³)", "note": "In TASK the conduction edge is another state than in the other methods.", "r²SCAN": 0.142, "TASK": 0.145, "LAK": 0.131}, {"member": "6.25% of the In sites (6.8×10²⁰ cm⁻³)", "note": "In TASK the conduction edge is another state than in the other methods.", "HSE06": 0.225, "r²SCAN": 0.203, "TASK": 0.208, "LAK": 0.191}, {"member": "12.5% of the In sites (1.4×10²¹ cm⁻³)", "note": "In TASK the conduction edge is another state than in the other methods.", "HSE06": 0.301, "r²SCAN": 0.276, "TASK": 0.284, "LAK": 0.261}], "agreement": {"margin": 0.03, "all methods": {"on_each_member's_sign": {"agree": 3, "disagree": 0}, "on_each_pair's_order": {"agree": 3, "disagree": 0}}, "TASK against r²SCAN": {"on_each_member's_sign": {"agree": 3, "disagree": 0}, "on_each_pair's_order": {"agree": 3, "disagree": 0}, "mean_difference": 0.00533, "mean_absolute_difference_as_percent_of_the_mean_size": 2.6, "mean_absolute_difference_in_changes_between_members_as_percent_of_their_mean_size": 3.7}, "LAK against r²SCAN": {"on_each_member's_sign": {"agree": 3, "disagree": 0}, "on_each_pair's_order": {"agree": 3, "disagree": 0}, "mean_difference": -0.0127, "mean_absolute_difference_as_percent_of_the_mean_size": 6.1, "mean_absolute_difference_in_changes_between_members_as_percent_of_their_mean_size": 3.0}, "HSE06 against r²SCAN": {"on_each_member's_sign": {"agree": 2, "disagree": 0}, "on_each_pair's_order": {"agree": 1, "disagree": 0}, "mean_difference": 0.0235, "mean_absolute_difference_as_percent_of_the_mean_size": 9.8, "mean_absolute_difference_in_changes_between_members_as_percent_of_their_mean_size": 4.1}}}, {"quantity": "the holes' optical mass, in free electron masses", "methods_and_checks": ["Plane-wave PAW calculations in VASP 6.6.1 (our patched build) of ordered supercells with the undoped lattice, on r²SCAN's structures (with rVV10 in a layered host), with no spin–orbit coupling. Our own script unfolds their bands onto the host's. The masses missed our check against measured plasma energies: for 10 pairs of host and dopant, HSE06's median error was 32%, and the meta-GGAs' 19 to 34%. In HSE06, Mo in In₂O₃ got no mass, and counts as a miss. P in Ge was within 1%, Sn in In₂O₃ about 10% too light, C in GaAs 45% too heavy, and Nb in SrTiO₃ 65% too light. Two labs' masses for Al in ZnO themselves differ by a factor of 1.8. Between two shapes of cell, for 120 donors and acceptors in r²SCAN, the dopant's effect on the Fermi level differed by a median of 0.006 eV (2% of its depth), and for one in ten by over 0.04 eV (9%). Its effect on the mass differed by under 4% of the mass for nine in ten."], "members": [{"member": "3.12% of the In sites (3.4×10²⁰ cm⁻³)", "note": "In TASK the conduction edge is another state than in the other methods.", "r²SCAN": 0.595, "TASK": 0.589, "LAK": 0.647}, {"member": "6.25% of the In sites (6.8×10²⁰ cm⁻³)", "note": "In TASK the conduction edge is another state than in the other methods.", "HSE06": 0.617, "r²SCAN": 0.664, "TASK": 0.651, "LAK": 0.703}, {"member": "12.5% of the In sites (1.4×10²¹ cm⁻³)", "note": "In TASK the conduction edge is another state than in the other methods.", "HSE06": 0.652, "r²SCAN": 0.689, "TASK": 0.675, "LAK": 0.729}], "agreement": {"margin": 0.05, "all methods": {"on_each_member's_sign": {"agree": 3, "disagree": 0}, "on_each_pair's_order": {"agree": 2, "disagree": 0, "too_close_to_tell": 1}}, "TASK against r²SCAN": {"on_each_member's_sign": {"agree": 3, "disagree": 0}, "on_each_pair's_order": {"agree": 2, "disagree": 0, "too_close_to_tell": 1}, "mean_difference": -0.011, "mean_absolute_difference_as_percent_of_the_mean_size": 1.7, "mean_absolute_difference_in_changes_between_members_as_percent_of_their_mean_size": 8.5}, "LAK against r²SCAN": {"on_each_member's_sign": {"agree": 3, "disagree": 0}, "on_each_pair's_order": {"agree": 2, "disagree": 0, "too_close_to_tell": 1}, "mean_difference": 0.0437, "mean_absolute_difference_as_percent_of_the_mean_size": 6.7, "mean_absolute_difference_in_changes_between_members_as_percent_of_their_mean_size": 13.8}, "HSE06 against r²SCAN": {"on_each_member's_sign": {"agree": 2, "disagree": 0}, "on_each_pair's_order": {"agree": 0, "disagree": 0, "too_close_to_tell": 1}, "mean_difference": -0.042, "mean_absolute_difference_as_percent_of_the_mean_size": 6.2, "mean_absolute_difference_in_changes_between_members_as_percent_of_their_mean_size": null}}}, {"quantity": "the holes' optical mass over that of the undoped host's rigid bands with as many, less one, in %", "methods_and_checks": ["Plane-wave PAW calculations in VASP 6.6.1 (our patched build) of ordered supercells with the undoped lattice, on r²SCAN's structures (with rVV10 in a layered host), with no spin–orbit coupling. Our own script unfolds their bands onto the host's. Between two shapes of cell, for 120 donors and acceptors in r²SCAN, the dopant's effect on the Fermi level differed by a median of 0.006 eV (2% of its depth), and for one in ten by over 0.04 eV (9%). Its effect on the mass differed by under 4% of the mass for nine in ten."], "members": [{"member": "3.12% of the In sites (3.4×10²⁰ cm⁻³)", "note": "In TASK the conduction edge is another state than in the other methods.", "r²SCAN": 2.0, "TASK": 2.0, "LAK": 3.0}, {"member": "6.25% of the In sites (6.8×10²⁰ cm⁻³)", "note": "In TASK the conduction edge is another state than in the other methods.", "HSE06": -2.0, "r²SCAN": 1.0, "TASK": 2.0, "LAK": 1.0}, {"member": "12.5% of the In sites (1.4×10²¹ cm⁻³)", "note": "In TASK the conduction edge is another state than in the other methods.", "HSE06": -1.0, "r²SCAN": 0.0, "TASK": 1.0, "LAK": 0.0}], "agreement": {"margin": 8.0, "all methods": {"on_each_member's_sign": {"agree": 0, "disagree": 0, "too_close_to_tell": 3}, "on_each_pair's_order": {"agree": 0, "disagree": 0, "too_close_to_tell": 3}}, "TASK against r²SCAN": {"on_each_member's_sign": {"agree": 0, "disagree": 0, "too_close_to_tell": 3}, "on_each_pair's_order": {"agree": 0, "disagree": 0, "too_close_to_tell": 3}, "mean_difference": 0.667, "mean_absolute_difference_as_percent_of_the_mean_size": null, "mean_absolute_difference_in_changes_between_members_as_percent_of_their_mean_size": null}, "LAK against r²SCAN": {"on_each_member's_sign": {"agree": 0, "disagree": 0, "too_close_to_tell": 3}, "on_each_pair's_order": {"agree": 0, "disagree": 0, "too_close_to_tell": 3}, "mean_difference": 0.333, "mean_absolute_difference_as_percent_of_the_mean_size": null, "mean_absolute_difference_in_changes_between_members_as_percent_of_their_mean_size": null}, "HSE06 against r²SCAN": {"on_each_member's_sign": {"agree": 0, "disagree": 0, "too_close_to_tell": 2}, "on_each_pair's_order": {"agree": 0, "disagree": 0, "too_close_to_tell": 1}, "mean_difference": -2.0, "mean_absolute_difference_as_percent_of_the_mean_size": null, "mean_absolute_difference_in_changes_between_members_as_percent_of_their_mean_size": null}}}, {"quantity": "the lattice's mean linear strain over the dopants' density, in Å³", "methods_and_checks": ["r²SCAN in VASP 6.6.1 (our patched build): the stress of an ordered supercell, relaxed at the undoped lattice, over the host's stiffness. Against measured lattices, for 17 dopants in Si, Ge, diamond, GaAs, GaSb and two oxides, the median error in the strain over the dopants' density was 0.25 Å³, or 9%, with every sign right, which passed our check. In those oxides, Nb's in SrTiO₃ was 1% too large, and Sn's in In₂O₃ 37% too small. It has no layered host."], "members": [{"member": "3.12% of the In sites (3.4×10²⁰ cm⁻³)", "note": "In TASK the conduction edge is another state than in the other methods.", "r²SCAN": -3.69}, {"member": "6.25% of the In sites (6.8×10²⁰ cm⁻³)", "note": "In TASK the conduction edge is another state than in the other methods.", "r²SCAN": -3.71}, {"member": "12.5% of the In sites (1.4×10²¹ cm⁻³)", "note": "In TASK the conduction edge is another state than in the other methods.", "r²SCAN": -3.68}]}]}